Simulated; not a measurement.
{"formula": "TlUBr6", "space_group": "Cc", "property": "band gap", "method": {"name": "HSE06, without phonons or spin–orbit coupling", "program": "dft", "known_error": "We have no test on such magnets, and in our tests on four magnetic dioxides of actinides HSE06 missed the measured gap by 0.3 eV on average."}, "notes": ["Spin–orbit coupling, which is left out, splits a partly filled f shell, and may change this gap markedly.", "Coordinates of k are in the reciprocal axes of the conventional cell.", "The remaining notes are on the crystal's structure and ground state.", "A partly filled 5f shell has several states in r²SCAN, and a calculation can end in one that is up to 0.1 eV per atom above the lowest, with another gap and another ranking of the magnetic orders.", "The ground state's moments on uranium are the spins alone, without the orbital moments that spin–orbit coupling brings. The real moments on uranium, and their order, may be quite different, or they may vanish.", "r²SCAN puts the filled 5f levels of uranium too high and the empty ones too low, so the real gap may be much wider than r²SCAN's, as it was by 1.5 to 2 eV in our tests of three dioxides.", "r²SCAN+rVV10 can choose the wrong magnetic order, or give one to a crystal that really has none."], "caution": "The crystal's structure or ground state is in some doubt; see the notes after the results.", "values": {"band_gap_eV": 2.76, "gap_type": "indirect", "valence_top_at": "zone-boundary point k = (0, 0, 0.5)", "conduction_bottom_at": "zone-boundary point k = (0.5, 0.5, −0.5)", "least_direct_gap_eV": 2.85, "least_direct_gap_at": "zone-boundary point k = (0.5, 0.5, 0)", "band_gap_with_spin_orbit_eV": null}, "structure": {"cell": {"a": 7.482, "b": 12.94, "c": 12.617, "beta": 102.5}, "sites": [["Tl", "4a", 0, 0.0947, 0], ["U", "4a", 0.0284, 0.4269, 0.0876], ["Br", "4a", 0.0525, 0.4029, 0.4694], ["Br", "4a", 0.1984, 0.3174, 0.9566], ["Br", "4a", 0.2048, 0.1211, 0.4572], ["Br", "4a", 0.3576, 0.4688, 0.2181], ["Br", "4a", 0.3538, 0.0453, 0.2061], ["Br", "4a", 0.4878, 0.242, 0.703]], "relaxed_in": "r²SCAN+rVV10", "starting_structure": "a guess, made by putting other elements into another crystal's structure, and relaxing or resizing it with learned potentials"}, "ground_state": {"method": "r²SCAN+rVV10", "program": "dft", "energy_above_hull_meV_per_atom": 0, "band_gap_eV": 1.54, "band_gap_with_spin_orbit_eV": 1.28, "magnetic_order": "antiferromagnetic", "kind_of_order_is_decided_in_this_method": false}, "notes_on_the_results": {"notes": ["HSE06 with spin–orbit coupling isn't set up here for magnets. The change that the coupling makes in r²SCAN+rVV10 would leave a gap of 2.50 eV, but what it does to this partly filled shell there needn't hold in HSE06.", "The remaining notes are on the crystal's structure and ground state.", "The crystal's relaxation moved far from the starting structure.", "The crystal's strongest bonds, judged by their lengths, formed layers before its relaxation, and now form a three-dimensional network.", "The magnetic order is undecided, since the lowest states are too close to rank with confidence."]}, "run_times": {"this_property": ["HSE06 single point with band energies, 2 runs (16 atoms, 12 k-points, spin-polarised): 15 min (bands at 4 k-points) and 36 min (bands at 6 k-points) on 16 vCPUs (Intel Xeon).", "PBEsol+U single point, 2 runs (16 atoms, 9 k-points, spin-polarised): 29 to 40 s each on 4 vCPUs (Intel Xeon).", "PBEsol+U search for the lowest filling of the orbitals (16 atoms, 9 k-points, spin-polarised, light settings): 82 s on 4 vCPUs (Intel Xeon).", "Together these used 14 vCPU-hours."]}}